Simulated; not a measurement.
{"formula": "CdTe", "space_group": "F-43m", "property": "the elastic constants, and the bulk, shear and Young's moduli", "method": {"name": "small strains, starting from the crystal as relaxed in r²SCAN", "program": "our DFT code", "run_in": "r²SCAN", "as_run": ["Our DFT code strained the relaxed crystal, in r²SCAN."], "in_general": "The cell is strained slightly along each independent direction, its atoms are relaxed, and the elastic constants are read from the stresses, in the ground state's own method and magnetic order. The moduli are Hill's means for a dense polycrystal at 0 K. They say how a perfect crystal gives at first, and nothing of when it yields or breaks. Our DFT code, VASP or ABINIT gives the forces and stresses, and our own scripts fit the constants to them. Outside our DFT code they also relax the atoms, and they correct VASP's stress for its cutoff."}, "notes": ["Our DFT code strained the relaxed crystal, in r²SCAN."], "values": {"bulk_modulus_in_GPa": 40, "shear_modulus_in_GPa": 14, "Young's_modulus_in_GPa": 38}, "structure": {"cell": {"a": 6.558}, "sites": [["Cd", "4a", 0, 0, 0], ["Te", "4c", 0.25, 0.25, 0.25]], "relaxed_in": "r²SCAN", "starting_structure": "a measured one from the Crystallography Open Database"}, "notes_on_the_results": {"notes": ["Elastic constants in GPa (atoms relaxed under strains of about 1%): C₁₁ = 51.5, C₁₂ = 34.7, C₄₄ = 19.8.", "A polycrystal, by Hill's mean: bulk modulus 40.3 GPa, shear modulus 14.1 GPa, Young's modulus 37.8 GPa, Poisson's ratio 0.34."]}, "run_times": {"this_calculation": ["Our DFT code, r²SCAN relaxation in a fixed cell for the elastic constants, 2 runs (2 atoms, 7×7×7 k-mesh, 3 steps): 21 s each on 4 vCPUs (Intel Xeon)."]}}